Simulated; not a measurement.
{"formula": "La6Ru2RhAu", "space_group": "R3", "property": "relaxed structure and formation energy", "method": {"name": "r²SCAN", "program": "dft", "known_error": "On alloys and other crystals with few anions or none in our tests, it missed measured formation enthalpies by 0.05 eV per atom and volumes by 1.5% on average. Its competing phases and elements may have used any of our builds. Put on one zero, their energies agreed within 0.13 meV per atom in nine of ten, but about one magnetic run in fifty ended in another state."}, "notes": ["A learned potential took the relaxation's first steps, and DFT finished it. No distortion of lower symmetry was looked for, except any that an order of spins or orbitals brings, so the crystal may be unstable against one.", "The values with spin–orbit coupling rest on a further run, with no atom moved. All the others leave it out.", "The hull is built from a list of measured and predicted phases of these elements, in the same method. Most of those were relaxed by a learned potential and then loosely by DFT, which in a few left the potential's cell as it was.", "In our tests the cohesive energies of 22 transition metals missed by 0.4 eV per atom on average, and a compound carries its elements' errors in proportion.", "The states at the Fermi level are averaged over about 0.1 eV.", "A label such as La1 counts that element's sites, in the structure's order.", "The formation energy is relative to double hcp La, hcp Ru, fcc Rh and fcc Au.", "Our list of phases has no other structure of this formula, so none was compared."], "structure": {"cell": {"a": 7.255, "c": 19.883}, "sites": [["La", "9b", 0.0041, 0.6446, 0], ["La", "9b", 0.0171, 0.3433, 0.505], ["Ru", "3a", 0, 0, 0.2491], ["Ru", "3a", 0, 0, 0.7532], ["Rh", "3a", 0, 0, 0.587], ["Au", "3a", 0, 0, 0.0848]], "relaxed_in": "r²SCAN", "before_relaxation": {"source": "a calculated one from the Alexandria database", "space_group": "R3", "cell": {"a": 7.273, "c": 19.907}, "sites": [["La", "9b", 0.0056, 0.6477, 0], ["La", "9b", 0.0188, 0.3428, 0.505], ["Ru", "3a", 0, 0, 0.2481], ["Ru", "3a", 0, 0, 0.7518], ["Rh", "3a", 0, 0, 0.5871], ["Au", "3a", 0, 0, 0.0861]]}}, "values": {"formation_energy_eV_per_atom": -0.457, "energy_above_hull_meV_per_atom": 81, "cohesive_energy_eV_per_atom": 4.96, "band_gap_eV": 0.0, "states_at_fermi_level_per_eV_per_atom": 0.55, "unenhanced_sommerfeld_coefficient_mJ_per_K2_per_mol_of_atoms": 1.29, "density_g_per_cm3": 7.34, "volume_Å3_per_atom": 30.21, "magnetic_order": "none", "formation_energy_with_spin_orbit_eV_per_atom": -0.458, "band_gap_with_spin_orbit_eV": 0.0, "states_at_fermi_level_with_spin_orbit_per_eV_per_atom": 0.54, "dimensions_of_bonding": 3, "is_polar": true, "nearest_neighbours_Å": {"La–Rh": 2.84, "La–Ru": 2.86, "La–Au": 3.04}, "neighbours": {"La1": "1 Rh at 2.84 Å, 2 Ru at 2.86 and 2.92 Å, 1 Au at 3.09 Å and 8 La at 3.98 to 4.09 Å", "La2": "2 Ru at 2.87 and 2.94 Å, 1 Rh at 2.93 Å, 1 Au at 3.04 Å and 6 La at 3.98 to 4.06 Å", "Ru1": "6 La (3 at 2.86 and 3 at 2.94 Å) and 1 Au at 3.27 Å", "Ru2": "6 La (3 at 2.87 and 3 at 2.92 Å)", "Rh": "6 La (3 at 2.84 and 3 at 2.93 Å)", "Au": "6 La (3 at 3.04 and 3 at 3.09 Å) and 1 Ru at 3.27 Å"}, "shortest_distances_of_other_pairs_Å": {"Ru–Rh": 3.3}, "lowest_mixture_of_other_formulas": [{"formula": "La3RuAu", "space_group": "Pnma", "share_of_atoms": 0.5, "formation_energy_eV_per_atom": -0.56, "structure_is_by_analogy": true}, {"formula": "La2Ru", "space_group": "Pnma", "share_of_atoms": 0.3, "formation_energy_eV_per_atom": -0.319, "structure_is_from": "OQMD"}, {"formula": "LaRh", "space_group": "P6_3/mmc", "share_of_atoms": 0.2, "formation_energy_eV_per_atom": -0.812, "structure_is_from": "Alexandria"}], "energy_above_that_mixture_meV_per_atom": 81}, "notes_on_the_results": {"notes": ["No lower state came from starting with parallel spins."]}, "run_times": {"relaxation_and_ground_state": ["The learned potential PET-MAD, first guess at the structure, which DFT may not use (10 atoms): 12 s on 4 vCPUs (AMD EPYC).", "r²SCAN single point, 4 runs (10 atoms): from 16 s (5×5×5 k-mesh, light settings) to 47 s (50 k-points, spin-polarised) on 4 vCPUs (AMD EPYC), summing to 2.4 min.", "r²SCAN single point (10 atoms, 7×7×7 k-mesh): 14 s on 16 vCPUs (AMD EPYC).", "r²SCAN relaxation (10 atoms, 162 k-points, 6 steps): 20 s on 16 vCPUs (AMD EPYC).", "r²SCAN single point with band energies (10 atoms, 196 k-points, bands at 145 k-points): 33 s on 16 vCPUs (AMD EPYC).", "r²SCAN single point with density of states (10 atoms, 4×4×4 k-mesh, 8×8×8 k-mesh for the density of states): 16 s on 16 vCPUs (AMD EPYC).", "r²SCAN+SOC single point with density of states (10 atoms, 4×4×4 k-mesh, 8×8×8 k-mesh for the density of states): 47 s on 16 vCPUs (AMD EPYC).", "Together these used 45 vCPU-minutes."]}}